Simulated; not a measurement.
{"formula": "AlVMoO6", "space_group": "P4_2nm", "property": "relaxed structure and formation energy", "method": {"name": "r²SCAN+U (U = 1 eV on V and 2.7 eV on Mo)", "program": "dft", "known_error": "On oxides and halides with a U in our tests, it missed measured formation enthalpies by 0.03 eV per atom and volumes by 1% on average. Its competing phases and elements may have used any of our builds. Put on one zero, their energies agreed within 0.13 meV per atom in nine of ten, but about one magnetic run in fifty ended in another state."}, "notes": ["A learned potential took the relaxation's first steps, and DFT finished it. No distortion of lower symmetry was looked for, except any that an order of spins or orbitals brings, so the crystal may be unstable against one.", "The hull is built from a list of measured and predicted phases of these elements, in the same method. Most of those were relaxed by a learned potential and then loosely by DFT, which in a few left the potential's cell as it was.", "The energies of the metals with a U, and of O₂, F₂ and Cl₂, each have a shift that is fitted to measured formation enthalpies.", "A label such as O1 counts that element's sites, in the structure's order.", "The formation energy is relative to fcc Al, V's fitted energy, Mo's fitted energy and O₂'s fitted energy.", "Our list of phases has no other structure of this formula, so none was compared.", "The gap in r²SCAN+U may be too narrow, but a U on Mo or W can also open a gap in a crystal that is really a metal.", "r²SCAN+U can choose the wrong magnetic order, or give one to a crystal that really has none.", "A U can give moments to a compound with one d electron that really has none, as it does the metal SrVO₃, and VO₂, whose ions really pair."], "caution": "Some of these results are doubtful; see the notes after them.", "structure": {"cell": {"a": 4.471, "c": 8.946}, "sites": [["Al", "2a", 0, 0, 0], ["V", "2a", 0, 0, 0.3374], ["Mo", "2a", 0, 0, 0.6648], ["O", "4c", 0.1976, 0.1976, 0.1626], ["O", "4c", 0.2016, 0.2016, 0.8382], ["O", "4c", 0.2036, 0.2036, 0.4971]], "relaxed_in": "r²SCAN+U (U = 1 eV on V and 2.7 eV on Mo)", "before_relaxation": {"source": "a calculated one from the Alexandria database", "space_group": "P4_2nm", "cell": {"a": 4.532, "c": 9.107}, "sites": [["Al", "2a", 0, 0, 0], ["V", "2a", 0, 0, 0.3347], ["Mo", "2a", 0, 0, 0.6661], ["O", "4c", 0.1951, 0.1951, 0.1622], ["O", "4c", 0.1995, 0.1995, 0.8397], ["O", "4c", 0.2012, 0.2012, 0.4977]]}}, "values": {"formation_energy_eV_per_atom": -2.522, "energy_above_hull_meV_per_atom": 21, "band_gap_eV": 1.29, "gap_is_direct": false, "least_direct_gap_eV": 1.34, "density_g_per_cm3": 5.01, "volume_Å3_per_atom": 9.94, "magnetic_order": "antiferromagnetic", "kind_of_order_is_decided_in_this_method": true, "net_moment_μB_per_formula_unit": 0.0, "dimensions_of_bonding": 3, "is_polar": true, "nearest_neighbours_Å": {"Al–O": 1.87, "V–O": 1.89, "Mo–O": 1.91}, "neighbours": {"Al": "6 O (2 at 1.87, 2 at 1.92 and 2 at 1.93 Å) [AlO₆ octahedron, angles 81 to 98°]", "V": "6 O (2 at 1.89, 2 at 1.92 and 2 at 2.00 Å) [VO₆ octahedron, angles 77 to 99°]", "Mo": "6 O (2 at 1.91, 2 at 1.98 and 2 at 2.01 Å) [MoO₆ octahedron, angles 79 to 100°]", "O1": "1 Mo at 1.91 Å, 1 Al at 1.92 Å and 1 V at 2.00 Å", "O2": "1 V at 1.89 Å, 1 Al at 1.93 Å and 1 Mo at 2.01 Å", "O3": "1 Al at 1.87 Å, 1 V at 1.92 Å and 1 Mo at 1.98 Å"}, "shortest_distances_of_other_pairs_Å": {"V–Mo": 2.93, "Al–Mo": 3.0, "Al–V": 3.02}, "lowest_mixture_of_other_formulas": [{"formula": "AlVO4", "space_group": "P-1", "share_of_atoms": 0.667, "formation_energy_eV_per_atom": -2.788, "structure_is_from": "the Materials Project"}, {"formula": "MoO2", "space_group": "P4_2/mnm", "share_of_atoms": 0.333, "formation_energy_eV_per_atom": -2.052, "structure_is_from": "the Materials Project"}], "energy_above_that_mixture_meV_per_atom": 21}, "notes_on_the_results": {"notes": ["Through its 6 O, Al shares edges with 1 V and 1 Mo, and corners with 4 V and 4 Mo. Through its 6 O, V shares edges with 1 Al and 1 Mo, and corners with 4 Al and 4 Mo. Through its 6 O, Mo shares edges with 1 Al and 1 V, and corners with 4 Al and 4 V.", "Occupations of the d shells' natural orbitals, out of 1 for each spin, with U = 2.7 eV on Mo and 1 eV on V: V, majority 0.98, 0.36, 0.29, 0.23, 0.21 and minority 0.31, 0.28, 0.18, 0.16, 0.09; Mo, majority 0.97, 0.41, 0.38, 0.35, 0.32 and minority 0.38, 0.37, 0.29, 0.27, 0.15.", "The electrons with a U may settle in several states, and this is the lowest that a search found in this cell.", "The band gap is indirect, from a point near k = (0.25, 0.08, 0.5) to a point near k = (0.36, 0.05, 0). The least direct gap lies at a point near k = (0.34, 0.06, 0.05). Here k is in the reciprocal axes of the conventional cell."]}, "run_times": {"relaxation_and_ground_state": ["The learned potential PET-OMat, first guess at the structure, which DFT may not use (18 atoms): 11 s on 4 vCPUs (AMD EPYC).", "r²SCAN+U single point, 14 runs (18 atoms): from 13 s (100 k-points, light settings) to 43 s (216 k-points, spin-polarised) on 4 vCPUs (AMD EPYC), summing to 5.6 min.", "r²SCAN+U single point, 11 runs (spin-polarised): from 12 s (36 atoms, 75 k-points, light settings) to 24 s (36 atoms, 64 k-points, light settings) on 16 vCPUs (AMD EPYC), summing to 3.2 min.", "r²SCAN+U search for the lowest filling of the orbitals, 2 runs (18 atoms, spin-polarised, light settings): 16 s (16 k-points) and 2.3 min (18 k-points) on 4 vCPUs (AMD EPYC).", "r²SCAN+U relaxation, 5 runs (18 atoms, spin-polarised): from 14 s (75 k-points, 6 steps) to 21 s (75 k-points, 5 steps) on 16 vCPUs (AMD EPYC), summing to 90 s.", "r²SCAN+U relaxation (18 atoms, 100 k-points, 9 steps): 38 s on 4 vCPUs (AMD EPYC).", "r²SCAN+U single point with band energies, 3 runs (18 atoms, 216 k-points, spin-polarised): from 19 s (bands at 40 k-points) to 26 s (bands at 53 k-points) on 16 vCPUs (AMD EPYC), summing to 71 s.", "Together these used 2.2 vCPU-hours."]}}